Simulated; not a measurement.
{"formula": "Hf4Mn7Ge6", "space_group": "Im-3m", "property": "magnetocrystalline anisotropy and orbital moments", "method": {"name": "r²SCAN with spin–orbit coupling, by second variation with a local stand-in for r²SCAN's exchange–correlation kernel in the spins' response", "program": "dft", "known_error": "We haven't tested its orbital moments against measurements."}, "notes": ["Orbital moments are means over a site's atoms, within atomic spheres, in second variation, and positive where parallel to the atom's spin.", "The finest k-mesh has 216 points, with 148 empty bands and a smearing of 0.1 eV.", "The remaining notes are on the crystal's structure and ground state.", "r²SCAN can give a metal moments that are too large, or that the real one lacks, and can choose the wrong order.", "r²SCAN's large moments on Mn made several metals' volumes over 5% too large in our tests."], "values": {"anisotropy_constant_MJ_per_m3": null, "spin_magnetisation_T": 0.58, "orbital_moments_μB": {"spins along a": {"Hf": -0.009, "Mn1": 0.049, "Mn2": 0.007}}}, "structure": {"cell": {"a": 8.077}, "sites": [["Hf", "8c", 0.25, 0.25, 0.25], ["Mn", "2a", 0, 0, 0], ["Mn", "12d", 0.25, 0, 0.5], ["Ge", "12e", 0.3108, 0, 0]], "relaxed_in": "r²SCAN", "starting_structure": "a calculated one from the Alexandria database"}, "ground_state": {"method": "r²SCAN", "program": "dft", "energy_above_hull_meV_per_atom": 96, "magnetic_order": "ferrimagnetic"}, "notes_on_the_results": {"notes": ["In the calculated order, spins are parallel out to 4.04 Å, and opposed in all of the Mn1–Mn2 pairs at 4.52 Å and in none of the Mn2–Mn2 pairs at 4.95 Å. An element's sites are numbered as they come in the structure. The real crystal's pattern can be another.", "Spin–orbit coupling is added to the collinear state by second variation. In r²SCAN the spin moments within atomic spheres are Hf −0.21, Mn1 −3.12, Mn2 2.95, Ge −0.04 μB.", "The crystal and its order are cubic, so to second order in the coupling no direction is favoured. The fourth-order constant that is left isn't calculated. In a metal it is usually some hundredths of a MJ/m³, but can be much more where an atom has a large orbital moment."]}, "run_times": {"this_property": ["r²SCAN single point with force-theorem magnetic anisotropy (17 atoms, 6×6×6 k-mesh, spin-polarised): 39 s on 16 vCPUs (AMD EPYC)."]}}